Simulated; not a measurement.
{"series": "the step X• + H₂ → X–H + H (X is the site's own atom), at the dangling bonds in a stack of HfO₂/SiO₂ on Si(001)", "what_changes": "the site", "about": "These values are gathered from the members' own records, and the series may have further members that aren't given here. A pair of members is compared in the methods that have both. The methods disagree on it if two put it in opposite orders, each by more than any stated margin, and it's otherwise too close to tell if one is within that margin. Signs are counted likewise. A percentage is null where the mean size is within the margin. Agreement between methods doesn't show that they're right.", "quantities": [{"quantity": "the barrier from the start, in eV", "methods_and_checks": ["Plane-wave PAW DFT, with waves that fade out about a cutoff of 510 eV and end at 561, the one k-point (¼, ¼, ¼) and 0.01 eV of Gaussian smearing. A learned potential proposed each route, and r²SCAN and HSE06 each relaxed its ends and its elastic band, unless a member's note says otherwise. The other hybrids are single points on HSE06's path, and the other functionals on r²SCAN's. Each member has its own lowest route, so the partner atoms can differ, as well as what the series changes. A route has a start and an end. Each is this route's own local minimum, with the reactants or the products side by side, and their lowest form can lie well under it. A site alone was relaxed once from the clean stack's structure, with no search for lower forms. Against 10 measured activation energies of H₂'s reaction with dangling bonds and of the H's loss, with zero-point terms, HSE06 was 0.35 eV off on average (16% of their size). That missed our marks, but beat predicting no change between like cases. The others' mean misses were: HISS 0.36 eV (17%), r²SCAN 0.39 eV (18%). At the Si and Ge of a channel, its barriers counted from H₂ in the gas were on average 0.33 eV too low (21%), and its energies to free an H atom 0.48 eV too high (18%). Some of the measured barriers count from H₂ dissolved in the oxide, which could move that first error by 0.1 eV (6%) either way. Those are all in Si, SiGe, SiC or SiO₂, and no other material's, passivant's or step's energy was checked."], "members": [{"member": "a dangling bond on Si, backed by three Si, at H116, 0.6 Å into the Si from interface 4, the lower (001) face of Si under SiO₂", "note": "In HSE06 and r²SCAN the H that is given off ends bonded to Si9, and not as a free atom. In HSE06 and r²SCAN the program warned that an end may lie above its minimum, which would make the barrier from it too low. In HSE06 the path passes a well of at least 0.55 eV, so it is more than one step, and only one of its tops was climbed. In HSE06 the path dips at least 0.55 eV under its end on that side of the top, so the barrier from that dip is higher. In r²SCAN the path passes a well of at least 0.39 eV, so it is more than one step, and only one of its tops was climbed. In r²SCAN the path dips at least 0.39 eV under its end on that side of the top, so the barrier from that dip is higher.", "HSE06": 1.03, "HISS": 1.08, "LC-ωPBE": 1.06, "r²SCAN": 1.0, "r²SCAN+rVV10": 0.99, "RPBE": 1.07}, {"member": "a dangling bond on Si, backed by two Si and one O, at H102, 0.6 Å into the Si from interface 1, the upper (001) face of Si under SiO₂", "note": "In HSE06 and r²SCAN the H that is given off ends bonded to Si84, and not as a free atom.", "HSE06": 1.23, "HISS": 1.37, "LC-ωPBE": 1.44, "r²SCAN": 1.18, "r²SCAN+rVV10": 1.17, "RPBE": 1.18}, {"member": "a dangling bond on Si, backed by two Si and one O, at H114, 0.5 Å into the Si from interface 4, the lower (001) face of Si under SiO₂", "note": "In HSE06 and r²SCAN the H that is given off ends bonded to Hf266, and not as a free atom.", "HSE06": 1.02, "HISS": 1.01, "LC-ωPBE": 1.0, "r²SCAN": 1.01, "r²SCAN+rVV10": 1.02, "RPBE": 1.07}], "agreement": {"margin": 0.05, "all methods": {"on_each_member's_sign": {"agree": 3, "disagree": 0}, "on_each_pair's_order": {"agree": 2, "disagree": 0, "too_close_to_tell": 1}}, "HISS against HSE06": {"on_each_member's_sign": {"agree": 3, "disagree": 0}, "on_each_pair's_order": {"agree": 2, "disagree": 0, "too_close_to_tell": 1}, "mean_difference": 0.06, "mean_absolute_difference_as_percent_of_the_mean_size": 6.1, "mean_absolute_difference_in_changes_between_members_as_percent_of_their_mean_size": 71.4}, "LC-ωPBE against HSE06": {"on_each_member's_sign": {"agree": 3, "disagree": 0}, "on_each_pair's_order": {"agree": 2, "disagree": 0, "too_close_to_tell": 1}, "mean_difference": 0.0733, "mean_absolute_difference_as_percent_of_the_mean_size": 7.9, "mean_absolute_difference_in_changes_between_members_as_percent_of_their_mean_size": 109.5}, "r²SCAN against HSE06": {"on_each_member's_sign": {"agree": 3, "disagree": 0}, "on_each_pair's_order": {"agree": 2, "disagree": 0, "too_close_to_tell": 1}, "mean_difference": -0.03, "mean_absolute_difference_as_percent_of_the_mean_size": 2.7, "mean_absolute_difference_in_changes_between_members_as_percent_of_their_mean_size": 19.0}, "r²SCAN+rVV10 against HSE06": {"on_each_member's_sign": {"agree": 3, "disagree": 0}, "on_each_pair's_order": {"agree": 2, "disagree": 0, "too_close_to_tell": 1}, "mean_difference": -0.0333, "mean_absolute_difference_as_percent_of_the_mean_size": 3.0, "mean_absolute_difference_in_changes_between_members_as_percent_of_their_mean_size": 28.6}, "RPBE against HSE06": {"on_each_member's_sign": {"agree": 3, "disagree": 0}, "on_each_pair's_order": {"agree": 2, "disagree": 0, "too_close_to_tell": 1}, "mean_difference": 0.0133, "mean_absolute_difference_as_percent_of_the_mean_size": 4.3, "mean_absolute_difference_in_changes_between_members_as_percent_of_their_mean_size": 47.6}}}, {"quantity": "the reverse barrier, in eV", "methods_and_checks": ["Plane-wave PAW DFT, with waves that fade out about a cutoff of 510 eV and end at 561, the one k-point (¼, ¼, ¼) and 0.01 eV of Gaussian smearing. A learned potential proposed each route, and r²SCAN and HSE06 each relaxed its ends and its elastic band, unless a member's note says otherwise. The other hybrids are single points on HSE06's path, and the other functionals on r²SCAN's. Each member has its own lowest route, so the partner atoms can differ, as well as what the series changes. A route has a start and an end. Each is this route's own local minimum, with the reactants or the products side by side, and their lowest form can lie well under it. A site alone was relaxed once from the clean stack's structure, with no search for lower forms. Against 10 measured activation energies of H₂'s reaction with dangling bonds and of the H's loss, with zero-point terms, HSE06 was 0.35 eV off on average (16% of their size). That missed our marks, but beat predicting no change between like cases. The others' mean misses were: HISS 0.36 eV (17%), r²SCAN 0.39 eV (18%). At the Si and Ge of a channel, its barriers counted from H₂ in the gas were on average 0.33 eV too low (21%), and its energies to free an H atom 0.48 eV too high (18%). Some of the measured barriers count from H₂ dissolved in the oxide, which could move that first error by 0.1 eV (6%) either way. Those are all in Si, SiGe, SiC or SiO₂, and no other material's, passivant's or step's energy was checked."], "members": [{"member": "a dangling bond on Si, backed by three Si, at H116, 0.6 Å into the Si from interface 4, the lower (001) face of Si under SiO₂", "note": "In HSE06 and r²SCAN the H that is given off ends bonded to Si9, and not as a free atom. In HSE06 and r²SCAN the program warned that an end may lie above its minimum, which would make the barrier from it too low. In HSE06 the path passes a well of at least 0.55 eV, so it is more than one step, and only one of its tops was climbed. In HSE06 the path dips at least 0.55 eV under its end on that side of the top, so the barrier from that dip is higher. In r²SCAN the path passes a well of at least 0.39 eV, so it is more than one step, and only one of its tops was climbed. In r²SCAN the path dips at least 0.39 eV under its end on that side of the top, so the barrier from that dip is higher.", "HSE06": 0.69, "HISS": 0.68, "LC-ωPBE": 0.63, "r²SCAN": 0.68, "r²SCAN+rVV10": 0.66, "RPBE": 0.75}, {"member": "a dangling bond on Si, backed by two Si and one O, at H102, 0.6 Å into the Si from interface 1, the upper (001) face of Si under SiO₂", "note": "In HSE06 and r²SCAN the H that is given off ends bonded to Si84, and not as a free atom.", "HSE06": 0.73, "HISS": 0.86, "LC-ωPBE": 0.9, "r²SCAN": 0.7, "r²SCAN+rVV10": 0.69, "RPBE": 0.58}], "agreement": {"margin": 0.05, "all methods": {"on_each_member's_sign": {"agree": 2, "disagree": 0}, "on_each_pair's_order": {"agree": 0, "disagree": 1}}, "HISS against HSE06": {"on_each_member's_sign": {"agree": 2, "disagree": 0}, "on_each_pair's_order": {"agree": 0, "disagree": 0, "too_close_to_tell": 1}, "mean_difference": 0.06, "mean_absolute_difference_as_percent_of_the_mean_size": 9.9, "mean_absolute_difference_in_changes_between_members_as_percent_of_their_mean_size": null}, "LC-ωPBE against HSE06": {"on_each_member's_sign": {"agree": 2, "disagree": 0}, "on_each_pair's_order": {"agree": 0, "disagree": 0, "too_close_to_tell": 1}, "mean_difference": 0.055, "mean_absolute_difference_as_percent_of_the_mean_size": 16.2, "mean_absolute_difference_in_changes_between_members_as_percent_of_their_mean_size": null}, "r²SCAN against HSE06": {"on_each_member's_sign": {"agree": 2, "disagree": 0}, "on_each_pair's_order": {"agree": 0, "disagree": 0, "too_close_to_tell": 1}, "mean_difference": -0.02, "mean_absolute_difference_as_percent_of_the_mean_size": 2.8, "mean_absolute_difference_in_changes_between_members_as_percent_of_their_mean_size": null}, "r²SCAN+rVV10 against HSE06": {"on_each_member's_sign": {"agree": 2, "disagree": 0}, "on_each_pair's_order": {"agree": 0, "disagree": 0, "too_close_to_tell": 1}, "mean_difference": -0.035, "mean_absolute_difference_as_percent_of_the_mean_size": 4.9, "mean_absolute_difference_in_changes_between_members_as_percent_of_their_mean_size": null}, "RPBE against HSE06": {"on_each_member's_sign": {"agree": 2, "disagree": 0}, "on_each_pair's_order": {"agree": 0, "disagree": 0, "too_close_to_tell": 1}, "mean_difference": -0.045, "mean_absolute_difference_as_percent_of_the_mean_size": 14.8, "mean_absolute_difference_in_changes_between_members_as_percent_of_their_mean_size": null}}}, {"quantity": "the reaction energy, in eV", "methods_and_checks": ["Plane-wave PAW DFT, with waves that fade out about a cutoff of 510 eV and end at 561, the one k-point (¼, ¼, ¼) and 0.01 eV of Gaussian smearing. A learned potential proposed each route, and r²SCAN and HSE06 each relaxed its ends and its elastic band, unless a member's note says otherwise. The other hybrids are single points on HSE06's path, and the other functionals on r²SCAN's. Each member has its own lowest route, so the partner atoms can differ, as well as what the series changes. A route has a start and an end. Each is this route's own local minimum, with the reactants or the products side by side, and their lowest form can lie well under it. A site alone was relaxed once from the clean stack's structure, with no search for lower forms. Against 10 measured activation energies of H₂'s reaction with dangling bonds and of the H's loss, with zero-point terms, HSE06 was 0.35 eV off on average (16% of their size). That missed our marks, but beat predicting no change between like cases. The others' mean misses were: HISS 0.36 eV (17%), r²SCAN 0.39 eV (18%). At the Si and Ge of a channel, its barriers counted from H₂ in the gas were on average 0.33 eV too low (21%), and its energies to free an H atom 0.48 eV too high (18%). Some of the measured barriers count from H₂ dissolved in the oxide, which could move that first error by 0.1 eV (6%) either way. Those are all in Si, SiGe, SiC or SiO₂, and no other material's, passivant's or step's energy was checked."], "members": [{"member": "a dangling bond on Si, backed by three Si, at H116, 0.6 Å into the Si from interface 4, the lower (001) face of Si under SiO₂", "note": "In HSE06 and r²SCAN the H that is given off ends bonded to Si9, and not as a free atom. In HSE06 and r²SCAN the program warned that an end may lie above its minimum, which would make the barrier from it too low. In HSE06 the path passes a well of at least 0.55 eV, so it is more than one step, and only one of its tops was climbed. In HSE06 the path dips at least 0.55 eV under its end on that side of the top, so the barrier from that dip is higher. In r²SCAN the path passes a well of at least 0.39 eV, so it is more than one step, and only one of its tops was climbed. In r²SCAN the path dips at least 0.39 eV under its end on that side of the top, so the barrier from that dip is higher.", "HSE06": 0.34, "HISS": 0.4, "LC-ωPBE": 0.43, "r²SCAN": 0.32, "r²SCAN+rVV10": 0.33, "RPBE": 0.32}, {"member": "a dangling bond on Si, backed by two Si and one O, at H102, 0.6 Å into the Si from interface 1, the upper (001) face of Si under SiO₂", "note": "In HSE06 and r²SCAN the H that is given off ends bonded to Si84, and not as a free atom.", "HSE06": 0.5, "HISS": 0.52, "LC-ωPBE": 0.55, "r²SCAN": 0.48, "r²SCAN+rVV10": 0.49, "RPBE": 0.6}], "agreement": {"margin": 0.05, "all methods": {"on_each_member's_sign": {"agree": 2, "disagree": 0}, "on_each_pair's_order": {"agree": 1, "disagree": 0}}, "HISS against HSE06": {"on_each_member's_sign": {"agree": 2, "disagree": 0}, "on_each_pair's_order": {"agree": 1, "disagree": 0}, "mean_difference": 0.04, "mean_absolute_difference_as_percent_of_the_mean_size": 9.5, "mean_absolute_difference_in_changes_between_members_as_percent_of_their_mean_size": 25.0}, "LC-ωPBE against HSE06": {"on_each_member's_sign": {"agree": 2, "disagree": 0}, "on_each_pair's_order": {"agree": 1, "disagree": 0}, "mean_difference": 0.07, "mean_absolute_difference_as_percent_of_the_mean_size": 16.7, "mean_absolute_difference_in_changes_between_members_as_percent_of_their_mean_size": 25.0}, "r²SCAN against HSE06": {"on_each_member's_sign": {"agree": 2, "disagree": 0}, "on_each_pair's_order": {"agree": 1, "disagree": 0}, "mean_difference": -0.02, "mean_absolute_difference_as_percent_of_the_mean_size": 4.8, "mean_absolute_difference_in_changes_between_members_as_percent_of_their_mean_size": 0.0}, "r²SCAN+rVV10 against HSE06": {"on_each_member's_sign": {"agree": 2, "disagree": 0}, "on_each_pair's_order": {"agree": 1, "disagree": 0}, "mean_difference": -0.01, "mean_absolute_difference_as_percent_of_the_mean_size": 2.4, "mean_absolute_difference_in_changes_between_members_as_percent_of_their_mean_size": 0.0}, "RPBE against HSE06": {"on_each_member's_sign": {"agree": 2, "disagree": 0}, "on_each_pair's_order": {"agree": 1, "disagree": 0}, "mean_difference": 0.04, "mean_absolute_difference_as_percent_of_the_mean_size": 14.3, "mean_absolute_difference_in_changes_between_members_as_percent_of_their_mean_size": 75.0}}}, {"quantity": "the top's height over the separated reactants, with the site neutral, any molecule in the gas and any carrier at the band edge of Si, in eV", "methods_and_checks": ["Plane-wave PAW DFT, with waves that fade out about a cutoff of 510 eV and end at 561, the one k-point (¼, ¼, ¼) and 0.01 eV of Gaussian smearing. A learned potential proposed each route, and r²SCAN and HSE06 each relaxed its ends and its elastic band, unless a member's note says otherwise. The other hybrids are single points on HSE06's path, and the other functionals on r²SCAN's. Each member has its own lowest route, so the partner atoms can differ, as well as what the series changes. A route has a start and an end. Each is this route's own local minimum, with the reactants or the products side by side, and their lowest form can lie well under it. A site alone was relaxed once from the clean stack's structure, with no search for lower forms. Against 10 measured activation energies of H₂'s reaction with dangling bonds and of the H's loss, with zero-point terms, HSE06 was 0.35 eV off on average (16% of their size). That missed our marks, but beat predicting no change between like cases. The others' mean misses were: HISS 0.36 eV (17%), r²SCAN 0.39 eV (18%). At the Si and Ge of a channel, its barriers counted from H₂ in the gas were on average 0.33 eV too low (21%), and its energies to free an H atom 0.48 eV too high (18%). Some of the measured barriers count from H₂ dissolved in the oxide, which could move that first error by 0.1 eV (6%) either way. Those are all in Si, SiGe, SiC or SiO₂, and no other material's, passivant's or step's energy was checked."], "members": [{"member": "a dangling bond on Si, backed by three Si, at H116, 0.6 Å into the Si from interface 4, the lower (001) face of Si under SiO₂", "note": "In HSE06 and r²SCAN the H that is given off ends bonded to Si9, and not as a free atom. In HSE06 and r²SCAN the program warned that an end may lie above its minimum, which would make the barrier from it too low. In HSE06 the path passes a well of at least 0.55 eV, so it is more than one step, and only one of its tops was climbed. In HSE06 the path dips at least 0.55 eV under its end on that side of the top, so the barrier from that dip is higher. In r²SCAN the path passes a well of at least 0.39 eV, so it is more than one step, and only one of its tops was climbed. In r²SCAN the path dips at least 0.39 eV under its end on that side of the top, so the barrier from that dip is higher.", "HSE06": 1.35, "HISS": 1.36, "LC-ωPBE": 1.35, "r²SCAN": 1.28, "r²SCAN+rVV10": 1.17, "RPBE": 1.67}, {"member": "a dangling bond on Si, backed by two Si and one O, at H102, 0.6 Å into the Si from interface 1, the upper (001) face of Si under SiO₂", "note": "In HSE06 and r²SCAN the H that is given off ends bonded to Si84, and not as a free atom.", "HSE06": 1.02, "HISS": 1.13, "LC-ωPBE": 1.25, "r²SCAN": 0.92, "r²SCAN+rVV10": 0.82, "RPBE": 1.18}, {"member": "a dangling bond on Si, backed by two Si and one O, at H114, 0.5 Å into the Si from interface 4, the lower (001) face of Si under SiO₂", "note": "In HSE06 and r²SCAN the H that is given off ends bonded to Hf266, and not as a free atom.", "HSE06": 0.91, "HISS": 0.86, "LC-ωPBE": 0.89, "r²SCAN": 0.84, "r²SCAN+rVV10": 0.74, "RPBE": 1.14}], "agreement": {"margin": 0.05, "all methods": {"on_each_member's_sign": {"agree": 3, "disagree": 0}, "on_each_pair's_order": {"agree": 2, "disagree": 0, "too_close_to_tell": 1}}, "HISS against HSE06": {"on_each_member's_sign": {"agree": 3, "disagree": 0}, "on_each_pair's_order": {"agree": 3, "disagree": 0}, "mean_difference": 0.0233, "mean_absolute_difference_as_percent_of_the_mean_size": 5.2, "mean_absolute_difference_in_changes_between_members_as_percent_of_their_mean_size": 36.4}, "LC-ωPBE against HSE06": {"on_each_member's_sign": {"agree": 3, "disagree": 0}, "on_each_pair's_order": {"agree": 3, "disagree": 0}, "mean_difference": 0.07, "mean_absolute_difference_as_percent_of_the_mean_size": 7.6, "mean_absolute_difference_in_changes_between_members_as_percent_of_their_mean_size": 56.8}, "r²SCAN against HSE06": {"on_each_member's_sign": {"agree": 3, "disagree": 0}, "on_each_pair's_order": {"agree": 3, "disagree": 0}, "mean_difference": -0.08, "mean_absolute_difference_as_percent_of_the_mean_size": 7.3, "mean_absolute_difference_in_changes_between_members_as_percent_of_their_mean_size": 6.8}, "r²SCAN+rVV10 against HSE06": {"on_each_member's_sign": {"agree": 3, "disagree": 0}, "on_each_pair's_order": {"agree": 3, "disagree": 0}, "mean_difference": -0.183, "mean_absolute_difference_as_percent_of_the_mean_size": 16.8, "mean_absolute_difference_in_changes_between_members_as_percent_of_their_mean_size": 6.8}, "RPBE against HSE06": {"on_each_member's_sign": {"agree": 3, "disagree": 0}, "on_each_pair's_order": {"agree": 2, "disagree": 0, "too_close_to_tell": 1}, "mean_difference": 0.237, "mean_absolute_difference_as_percent_of_the_mean_size": 21.6, "mean_absolute_difference_in_changes_between_members_as_percent_of_their_mean_size": 36.4}}}, {"quantity": "the reaction energy between the separated reactants and products, in eV", "methods_and_checks": ["Plane-wave PAW DFT, with waves that fade out about a cutoff of 510 eV and end at 561, the one k-point (¼, ¼, ¼) and 0.01 eV of Gaussian smearing. A learned potential proposed each route, and r²SCAN and HSE06 each relaxed its ends and its elastic band, unless a member's note says otherwise. The other hybrids are single points on HSE06's path, and the other functionals on r²SCAN's. Each member has its own lowest route, so the partner atoms can differ, as well as what the series changes. A route has a start and an end. Each is this route's own local minimum, with the reactants or the products side by side, and their lowest form can lie well under it. A site alone was relaxed once from the clean stack's structure, with no search for lower forms. Against 10 measured activation energies of H₂'s reaction with dangling bonds and of the H's loss, with zero-point terms, HSE06 was 0.35 eV off on average (16% of their size). That missed our marks, but beat predicting no change between like cases. The others' mean misses were: HISS 0.36 eV (17%), r²SCAN 0.39 eV (18%). At the Si and Ge of a channel, its barriers counted from H₂ in the gas were on average 0.33 eV too low (21%), and its energies to free an H atom 0.48 eV too high (18%). Some of the measured barriers count from H₂ dissolved in the oxide, which could move that first error by 0.1 eV (6%) either way. Those are all in Si, SiGe, SiC or SiO₂, and no other material's, passivant's or step's energy was checked."], "members": [{"member": "a dangling bond on Si, backed by three Si, at H116, 0.6 Å into the Si from interface 4, the lower (001) face of Si under SiO₂", "note": "In HSE06 and r²SCAN the H that is given off ends bonded to Si9, and not as a free atom. In HSE06 and r²SCAN the program warned that an end may lie above its minimum, which would make the barrier from it too low. In HSE06 the path passes a well of at least 0.55 eV, so it is more than one step, and only one of its tops was climbed. In HSE06 the path dips at least 0.55 eV under its end on that side of the top, so the barrier from that dip is higher. In r²SCAN the path passes a well of at least 0.39 eV, so it is more than one step, and only one of its tops was climbed. In r²SCAN the path dips at least 0.39 eV under its end on that side of the top, so the barrier from that dip is higher.", "HSE06": 1.23, "HISS": 1.15, "LC-ωPBE": 1.09, "r²SCAN": 1.35, "r²SCAN+rVV10": 1.31, "RPBE": 1.5}, {"member": "a dangling bond on Si, backed by two Si and one O, at H102, 0.6 Å into the Si from interface 1, the upper (001) face of Si under SiO₂", "note": "In HSE06 and r²SCAN the H that is given off ends bonded to Si84, and not as a free atom.", "HSE06": 1.01, "HISS": 0.93, "LC-ωPBE": 0.89, "r²SCAN": 1.12, "r²SCAN+rVV10": 1.09, "RPBE": 1.26}, {"member": "a dangling bond on Si, backed by two Si and one O, at H114, 0.5 Å into the Si from interface 4, the lower (001) face of Si under SiO₂", "note": "In HSE06 and r²SCAN the H that is given off ends bonded to Hf266, and not as a free atom.", "HSE06": 0.89, "HISS": 0.82, "LC-ωPBE": 0.79, "r²SCAN": 1.02, "r²SCAN+rVV10": 1.0, "RPBE": 1.09}], "agreement": {"margin": 0.05, "all methods": {"on_each_member's_sign": {"agree": 3, "disagree": 0}, "on_each_pair's_order": {"agree": 3, "disagree": 0}}, "HISS against HSE06": {"on_each_member's_sign": {"agree": 3, "disagree": 0}, "on_each_pair's_order": {"agree": 3, "disagree": 0}, "mean_difference": -0.0767, "mean_absolute_difference_as_percent_of_the_mean_size": 7.3, "mean_absolute_difference_in_changes_between_members_as_percent_of_their_mean_size": 2.9}, "LC-ωPBE against HSE06": {"on_each_member's_sign": {"agree": 3, "disagree": 0}, "on_each_pair's_order": {"agree": 3, "disagree": 0}, "mean_difference": -0.12, "mean_absolute_difference_as_percent_of_the_mean_size": 11.5, "mean_absolute_difference_in_changes_between_members_as_percent_of_their_mean_size": 11.8}, "r²SCAN against HSE06": {"on_each_member's_sign": {"agree": 3, "disagree": 0}, "on_each_pair's_order": {"agree": 3, "disagree": 0}, "mean_difference": 0.12, "mean_absolute_difference_as_percent_of_the_mean_size": 11.5, "mean_absolute_difference_in_changes_between_members_as_percent_of_their_mean_size": 5.9}, "r²SCAN+rVV10 against HSE06": {"on_each_member's_sign": {"agree": 3, "disagree": 0}, "on_each_pair's_order": {"agree": 3, "disagree": 0}, "mean_difference": 0.09, "mean_absolute_difference_as_percent_of_the_mean_size": 8.6, "mean_absolute_difference_in_changes_between_members_as_percent_of_their_mean_size": 8.8}, "RPBE against HSE06": {"on_each_member's_sign": {"agree": 3, "disagree": 0}, "on_each_pair's_order": {"agree": 3, "disagree": 0}, "mean_difference": 0.24, "mean_absolute_difference_as_percent_of_the_mean_size": 23.0, "mean_absolute_difference_in_changes_between_members_as_percent_of_their_mean_size": 20.6}}}]}